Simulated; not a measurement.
{"formula": "Ca3Pt3Ge", "space_group": "C2/m", "property": "orbital make-up of the electronic states", "method": {"name": "r²SCAN, with Löwdin's projections of the states", "program": "our DFT code", "known_error": "In our tests on 61 crystals, our DFT code and VASP agreed within 0.05 eV on a centre and 1 point on a share nine times in ten, but another choice of orbitals often changes a share by 10 to 60% of itself, and typically moves a centre by 0.1 eV, or by 0.3 for an early metal's d and 0.7 for a metal's p."}, "notes": ["Our DFT code projects the states on free atoms' orbitals, made orthogonal by Löwdin's method, and our own script averages over energy, so counts and shares are approximate.", "A shell's centre is the mean energy of the middle 80% of its filled states, over all its element's atoms, and its marks are the means around their 10% and 90% points. Its count includes its share of the bonds, so a formally empty shell has one too.", "Energies are from the Fermi level, and states are counted down to −12 eV, or −17 for Ge 4s and Ge 4p. A shell may have gaps between its marks, so its centre is a mean and needn't be a level. Weight in a distant band can pull a mark far out, and the centre too.", "Densities of states are of both spins, and are converged to about 5%, except beside narrow peaks and in dips. Those at the Fermi level are averaged over about 0.1 eV, so beside a steep edge they take in its tail.", "The rest of the states lies in shells that aren't named, such as most elements' outer s, or in no orbital, as between the atoms. Most metals' empty p shells aren't projected on, so their neighbours' counts and shares take in part of that weight.", "The empty d shell of Ca is projected on for the shares, and not for the counts.", "The d shell of Ca is wide enough to take in part of the neighbours' states, so its weight at the Fermi level can be too high.", "These states are calculated without spin–orbit coupling, which would split Pt 5d."], "structure": {"cell": {"a": 10.56, "b": 4.251, "c": 14.641, "beta": 110.29}, "sites": [["Ca", "4i", 0.0218, 0, 0.3808], ["Ca", "4i", 0.1043, 0, 0.9251], ["Ca", "4i", 0.2497, 0, 0.2249], ["Pt", "4i", 0.3574, 0, 0.4566], ["Pt", "4i", 0.3859, 0, 0.9217], ["Pt", "4i", 0.4462, 0, 0.7589], ["Ge", "4i", 0.264, 0, 0.5988]], "relaxed_in": "r²SCAN", "starting_structure": "a calculated one from the Alexandria database"}, "values": {"filled_shells": {"Pt 5d": {"electrons_per_atom": 9.3, "centre_eV": -3.13, "lower_mark_eV": -4.5, "upper_mark_eV": -1.6}, "Ge 4s": {"electrons_per_atom": 1.6, "centre_eV": -8.97, "lower_mark_eV": -10.7, "upper_mark_eV": -1.9}, "Ge 4p": {"electrons_per_atom": 3.1, "centre_eV": -3.74, "lower_mark_eV": -5.8, "upper_mark_eV": -0.5}}, "states_at_the_fermi_level_per_eV_per_atom": 0.39, "mean_states_per_eV_per_atom_in_ranges_from_the_fermi_level": {"−1.5 to 0 eV": 0.45, "−0.3 to 0 eV": 0.36, "0 to 0.3 eV": 0.41, "0 to 1.5 eV": 0.48}, "shares_at_the_fermi_level_percent": {"Ca 3d": 25, "Pt 5d": 23, "Ge 4p": 21, "Ge 4s": 2, "the rest": 29}, "states_at_the_fermi_level_per_eV_per_atom_of_its_element": {"Ca 3d": 0.23, "Pt 5d": 0.21, "Ge 4s": 0.065, "Ge 4p": 0.58}}, "ground_state": {"method": "r²SCAN", "program": "our DFT code", "energy_above_hull_meV_per_atom": 68, "magnetic_order": "none"}, "notes_on_the_results": {"notes": ["Within 1.5 eV of the Fermi level the density of states, per eV and atom and averaged over about 0.1 eV, is highest (0.68) at −1.25 eV. Within 1.5 eV of the Fermi level it is lowest (0.34) at −0.65 eV."]}, "run_times": {"this_property": ["Our DFT code, r²SCAN single point with density of states, 2 runs (14 atoms, 9×9×9 k-mesh, 17×17×17 k-mesh for the density of states): 7.0 to 12 min each on 16 vCPUs (Intel Xeon).", "Of these, the runs added for the analysis of the shells (methods run: r²SCAN) used 1.9 vCPU-hours.", "Of these, the runs added for the analysis of the Fermi level (methods run: r²SCAN) used 3.2 vCPU-hours.", "A calculation may also rest on runs that weren't added for it."]}}